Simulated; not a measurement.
{"formula": "MgGeIrO6", "space_group": "P-31c", "property": "magnetocrystalline anisotropy and orbital moments", "method": {"name": "r²SCAN with spin–orbit coupling, in the projected form, by second variation", "program": "dft", "known_error": "Our tests hardly cover such a crystal, and so don't give its error. r²SCAN has no unique form for spins that can tilt. On 60 random magnets with small cells, in the DFT code but with older PAW data and coarser k-meshes, the spin–orbit part in its multicollinear form, which we trust less, differed from the projected form's by a median of 21%, and had the other sign for 6. In the projected form, second variation came within 10% of self-consistent runs for 56 of the 58 of those that had both."}, "notes": ["These values belong to the calculated collinear order, which may well not be the real one, and another order would have others.", "With so heavy an element, second variation can be a third off a self-consistent result.", "With 4d and 5d ions we have set three insulators against measurements, whose sizes are uncertain by a factor of two or three. For SrRu₂O₆ and NaOsO₃ r²SCAN gave the measured easy axis, but a smaller size, by up to about five times, or fifteen with canting left out. For (NH₄)₂ReF₆, with rubidium standing in for its ammonium, it gave about twice the size that a powder's susceptibility suggests, and the other sign.", "The anisotropy is for 0 K, and includes the dipolar energy. We haven't tested the orbital moments against measurements.", "The remaining notes are on the crystal's structure and ground state.", "The magnetic orders were compared without spin–orbit coupling, which is strong on Ir, and can change which is lowest.", "r²SCAN can choose the wrong magnetic order, or give one to a crystal that really has none."], "caution": "The crystal's structure or ground state is in some doubt; see the notes after the results.", "structure": {"cell": {"a": 4.978, "c": 8.902}, "sites": [["Mg", "2b", 0, 0, 0], ["Ge", "2c", "1/3", "2/3", 0.25], ["Ir", "2d", "2/3", "1/3", 0.25], ["O", "12i", 0.0056, 0.3561, 0.1352]], "relaxed_in": "r²SCAN", "starting_structure": "a calculated one from the Alexandria database"}, "values": {"anisotropy_constant_MJ_per_m3": 17.6, "anisotropy_energy_meV_per_magnetic_atom": 10, "easy_axis": "[0.28 0 1]", "hard_axis": "[1 0 −0.09]", "direction_is_clear_of_the_known_error": null, "orbital_moments_μB": {"spins along [0.28 0 1]": {"Ir": -0.021, "O": 0.011}, "spins along [120]": {"Ir": 0.01, "O": 0.01}}}, "ground_state": {"method": "r²SCAN", "program": "dft", "energy_above_hull_meV_per_atom": 70, "magnetic_order": "antiferromagnetic", "kind_of_order_is_decided_in_this_method": null}, "notes_on_the_results": {"notes": ["In the calculated order, spins are opposed in 2/3 of the Ir–Ir pairs at 4.98 Å and in 2/3 at 5.30 Å. The real crystal's pattern can be another.", "These values may be far off, even in sign, since it is an insulator whose Ir has a d orbital of the minority spin that is 55% full.", "Spin–orbit coupling is added to the collinear state by second variation. In r²SCAN the spin moments within atomic spheres are Ir ±1.02; O ±0.17 and ±0.14 μB. Without spin–orbit coupling, and on a rough k-mesh, the gap is about 0.5 eV.", "The easiest direction comes out as [0.28 0 1]. Spins along [120] cost 10.49 meV per magnetic atom more, and along [1 0 −0.09], the hardest, 11.38. The barrier between the first two is K = 17.60 MJ/m³, to within about 0.05 from the k-points and their smearing. The order has less symmetry than the crystal, and this is for the domain whose spins are reversed by the shortest step along [110] and kept by that along a.", "In meV per magnetic atom, the energy along [120] less that along [0.28 0 1] is made of +10.49 from spin–orbit coupling in second variation and +0.01 from the dipolar fields between the atoms (without a sample's shape). Half the change in each element's spin–orbit energy is Mg +0.00, Ge +0.08, Ir +8.85, O +0.12. That splits what two elements cause together equally between them, and would add up to the first part if second order were exact.", "Orbital moments are means over a site's atoms, projected on orthogonalised (Löwdin) atomic orbitals, in second variation, and positive where parallel to the atom's spin.", "The dipolar part is summed over the spin density of the run without spin–orbit coupling. It leaves out each atom's field on itself, taking an atom to be all the points that lie nearest to it.", "In its projected form, r²SCAN sees the spin density only along the direction that is being tested, so a tilt of the spins away from that direction has no exchange field.", "The finest k-mesh has 432 points, with a smearing of 0.05 eV. The directions are compared by their free energies at that smearing. The PAW data and the cutoff, of 627 eV, are the defaults of the DFT code.", "The remaining notes are on the crystal's structure and ground state.", "The magnetic order is undecided, since the states that were compared may fill their orbitals differently.", "Without a U, the gap in r²SCAN of a compound with moments on an open d shell can be several times too narrow.", "Whether the kind of magnetic order is decided isn't given."]}, "run_times": {"this_property": ["r²SCAN single point (36 atoms, 54 k-points, spin-polarised): 57 s on 8 vCPUs (Intel Xeon).", "NumPy and SciPy, dipolar sum over the spin density: 35 s on 8 vCPUs (Intel Xeon).", "r²SCAN single point with force-theorem magnetic anisotropy, continued from the converged state (36 atoms, 54 k-points, 432-point k-mesh for the non-self-consistent bands, spin-polarised): 14 min on 8 vCPUs (Intel Xeon).", "Together these used 2.0 vCPU-hours."]}}